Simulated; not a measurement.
{"series": "Loss of NCO from Se(NCO)Z as a radical, in the gas", "what_changes": "the ligand Z, which stays", "about": "These values are gathered from the members' own records, and the series may have further members that aren't given here. A pair of members is compared in the methods that have both. The methods disagree on it if two put it in opposite orders, each by more than any stated margin, and it's otherwise too close to tell if one is within that margin. Signs are counted likewise. A percentage is null where the mean size is within the margin. Agreement between methods doesn't show that they're right.", "quantities": [{"quantity": "the reaction's enthalpy at 298 K, in kJ/mol", "methods_and_checks": ["Single points, in Gaussian bases, on PBE0-D3(BJ) structures, with shared vibrational and spin–orbit terms. CCSD(T) is in a triple-zeta basis, with MP2's correction to quadruple zeta. A member may never have been made. The check that follows covers only the members that are marked as within it. On 36 measured main-group bond enthalpies (nearly all to H, halogens or alkyls, and none of them to Ga or In), ωB97M-V is off by a mean of 10 kJ/mol (3.1%), and passes the marks that were set beforehand."], "members": [{"member": "SeH(NCO) (Z = H)", "ωB97M-V": 239.2, "PBE0-D3(BJ)": 247.8, "r²SCAN-D4": 236.6, "ωB97M(2)": 249.6, "CCSD(T)": 239.3}, {"member": "SeMe(NCO) (Z = Me)", "ωB97M-V": 249.9, "PBE0-D3(BJ)": 257.1, "r²SCAN-D4": 246.6, "ωB97M(2)": 261.3, "CCSD(T)": 251.2}, {"member": "SeCl(NCO) (Z = Cl)", "ωB97M-V": 237.8, "PBE0-D3(BJ)": 244.8, "r²SCAN-D4": 235.7, "ωB97M(2)": 248.1, "CCSD(T)": 238.1}, {"member": "Se(NCO)2 (Z = NCO, isocyanato)", "ωB97M-V": 246.0, "PBE0-D3(BJ)": 249.7, "r²SCAN-D4": 240.2, "ωB97M(2)": 257.1, "CCSD(T)": 247.7}], "agreement": {"margin": 4.0, "all methods": {"on_each_member's_sign": {"agree": 4, "disagree": 0}, "on_each_pair's_order": {"agree": 3, "disagree": 0, "too_close_to_tell": 3}}, "PBE0-D3(BJ) against ωB97M-V": {"on_each_member's_sign": {"agree": 4, "disagree": 0}, "on_each_pair's_order": {"agree": 3, "disagree": 0, "too_close_to_tell": 3}, "mean_difference": 6.63, "mean_absolute_difference_as_percent_of_the_mean_size": 2.7, "mean_absolute_difference_in_changes_between_members_as_percent_of_their_mean_size": 34.6}, "r²SCAN-D4 against ωB97M-V": {"on_each_member's_sign": {"agree": 4, "disagree": 0}, "on_each_pair's_order": {"agree": 3, "disagree": 0, "too_close_to_tell": 3}, "mean_difference": -3.45, "mean_absolute_difference_as_percent_of_the_mean_size": 1.4, "mean_absolute_difference_in_changes_between_members_as_percent_of_their_mean_size": 27.4}, "ωB97M(2) against ωB97M-V": {"on_each_member's_sign": {"agree": 4, "disagree": 0}, "on_each_pair's_order": {"agree": 4, "disagree": 0, "too_close_to_tell": 2}, "mean_difference": 10.8, "mean_absolute_difference_as_percent_of_the_mean_size": 4.4, "mean_absolute_difference_in_changes_between_members_as_percent_of_their_mean_size": 9.3}, "CCSD(T) against ωB97M-V": {"on_each_member's_sign": {"agree": 4, "disagree": 0}, "on_each_pair's_order": {"agree": 4, "disagree": 0, "too_close_to_tell": 2}, "mean_difference": 0.85, "mean_absolute_difference_as_percent_of_the_mean_size": 0.3, "mean_absolute_difference_in_changes_between_members_as_percent_of_their_mean_size": 13.5}}}, {"quantity": "the length of the bond that breaks, in Å", "methods_and_checks": ["Relaxed in PBE0-D3(BJ), in the DFT code. On 33 measured gas-phase bond lengths, PBE0-D3(BJ) is off by a mean of 0.009 Å (0.5%), and passes the marks that were set beforehand."], "members": [{"member": "SeH(NCO) (Z = H)", "PBE0-D3(BJ)": 1.833}, {"member": "SeMe(NCO) (Z = Me)", "PBE0-D3(BJ)": 1.837}, {"member": "SeCl(NCO) (Z = Cl)", "PBE0-D3(BJ)": 1.815}, {"member": "Se(NCO)2 (Z = NCO, isocyanato)", "PBE0-D3(BJ)": 1.838}]}]}